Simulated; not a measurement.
{"formula": "CsLa(SO4)2", "space_group": "P2_1/c", "property": "Bader charges", "method": {"name": "r²SCAN, with Bader's analysis of the density", "program": "our DFT code", "known_error": "In our tests on over 100 crystals, our DFT code's and VASP's mean charges of an element differed by 0.01 e in the median, and by about 0.3 e at most, in perchlorates, where our DFT code's match a calculation with all the electrons."}, "notes": ["A Bader charge is not an oxidation state: in a salt it's usually smaller, and in an alloy it also counts how the atoms share the space.", "Our own script averages the atoms' charges, and gives any maximum of the density on a bond between two like atoms of a non-metal or metalloid to those atoms.", "The remaining notes are on the crystal's structure and ground state.", "The gap in r²SCAN is typically 20 to 30% too narrow, by our tests."], "structure": {"cell": {"a": 7.975, "b": 5.522, "c": 18.755, "beta": 113.56}, "sites": [["Cs", "4e", 0.0221, 0.2309, 0.3849], ["La", "4e", 0.4944, 0.687, 0.3632], ["S", "4e", 0.2965, 0.2336, 0.2535], ["S", "4e", 0.3483, 0.7566, 0.5213], ["O", "4e", 0.215, 0.0552, 0.7766], ["O", "4e", 0.2222, 0.2113, 0.1679], ["O", "4e", 0.2394, 0.5625, 0.5374], ["O", "4e", 0.264, 0.0095, 0.2886], ["O", "4e", 0.3, 0.7208, 0.9369], ["O", "4e", 0.3112, 0.5083, 0.0506], ["O", "4e", 0.457, 0.1882, 0.9369], ["O", "4e", 0.4981, 0.2185, 0.7809]], "relaxed_in": "r²SCAN", "starting_structure": "a measured one from the Crystallography Open Database"}, "values": {"mean_charges_e": {"Cs": 0.93, "La": 2.33, "S": 4.07, "O": -1.43}, "mean_basin_volumes_Å3": {"Cs": 35.3, "La": 18.0, "S": 3.4, "O": 15.8}}, "ground_state": {"method": "r²SCAN", "program": "our DFT code", "energy_above_hull_meV_per_atom": 0, "magnetic_order": "none"}, "run_times": {"this_property": ["Our DFT code, r²SCAN single point with Bader charges (48 atoms, 60 k-points): 52 s on 16 vCPUs (AMD EPYC)."]}}